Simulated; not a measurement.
{"formula": "Y2Ir2Cu", "space_group": "C2/c", "property": "electric field gradients and quadrupole couplings", "method": {"name": "r²SCAN", "program": "dft", "known_error": "These runs use's own PAW data, which differ from the ground state's."}, "notes": ["The gradients are for atoms at rest. Vzz is the tensor's principal value of largest size. A coupling is the size of eQVzz/h, for the isotope's tabulated quadrupole moment Q (Stone, IAEA, INDC(NDS)-0833, 2021).", "Spin–orbit coupling is left out, which can move the gradients at and beside Ir. In our tests it moved some heavy elements' by next to nothing, and Bi's in Bi₂Se₃ by over half."], "caution": "Some of these results are doubtful; see the notes after them.", "structure": {"cell": {"a": 9.753, "b": 5.355, "c": 7.803, "beta": 106.3}, "sites": [["Y", "8f", 0.1464, 0.1482, 0.1491], ["Ir", "8f", 0.1337, 0.3554, 0.5107], ["Cu", "4e", 0, 0.6496, 0.25]], "relaxed_in": "r²SCAN", "starting_structure": "a calculated one from the Alexandria database"}, "values": {"sites": {"Y": {"Vzz_1e21_V_per_m2": 7.88, "asymmetry": 0.54}, "Ir": {"Vzz_1e21_V_per_m2": -36.0, "asymmetry": 0.55, "Vzz_axis": "towards a neighbouring Ir", "isotope": "191Ir", "quadrupole_coupling_size_MHz": 710, "highest_NQR_line_MHz": 372}, "Cu": {"Vzz_1e21_V_per_m2": -3.97, "asymmetry": 0.39, "isotope": "63Cu", "quadrupole_coupling_size_MHz": 21.1, "highest_NQR_line_MHz": 10.8}}}, "ground_state": {"method": "r²SCAN", "program": "dft", "energy_above_hull_meV_per_atom": 34, "magnetic_order": "none"}, "notes_on_the_results": {"notes": ["By Löwdin's projections in the DFT code, Ir's d orbitals hold 8.20 electrons, and dxy + dx²−y² − (dxz + dyz)/2 − dz² is +0.18, with z along the axis of Vzz. These counts move charge from anions to cations, so they compare only between sites with like neighbours, and to about 0.03 electron. A positive imbalance makes Vzz more positive, but uneven p orbitals, which aren't counted, often outweigh it.", "The gradient at Ir is less sure than the known error says.", "At Y and Cu, a coarser mesh of k-points may change the gradient by up to a quarter, or by 0.04 × 10²¹ V/m² where it is small.", "The remaining notes are on the crystal's structure and ground state.", "The crystal lies 34 meV per atom above another structure of this formula, one from Alexandria in space group Immm."]}, "run_times": {"this_property": ["r²SCAN single point with electric field gradients (10 atoms, 2,250 k-points): 29 s on 16 vCPUs (AMD EPYC).", "r²SCAN single point with electric field gradients on a coarser k-mesh as a check (10 atoms, 1,008 k-points): 3.9 min on 4 vCPUs (Intel Xeon).", "r²SCAN single point (10 atoms, 486 k-points): 22 s on 16 vCPUs (Intel Xeon).", "Together these used 29 vCPU-minutes."]}}